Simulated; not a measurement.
{"formula": "OsS2", "space_group": "Pa-3", "property": "the band gap in LAK, TASK, mTASK or HLE17, semilocal stand-ins for a hybrid", "method": {"name": "a meta-GGA made for gaps, starting from the crystal as relaxed in r²SCAN", "program": "VASP 6.6.1", "settings": {"functional": "TASK"}, "run_in": "TASK", "in_general": "Each meta-GGA is self-consistent on the ground state's structure and magnetic order, without spin–orbit coupling. In our tests against measured gaps, mean errors for s–p semiconductors and wide-gap insulators were: TASK +0.1 and −0.5 eV, mTASK +0.4 and +0.5, LAK −0.2 and −2.4, HLE17 −0.3 and −1.7, and r²SCAN −0.6 and −2.5. All were low for oxides with empty d shells, and TASK averaged −0.7 in oxides and fluorides. VASP gives the levels, and our own scripts find the band edges. Any check in GPAW calls Libxc through a wrapper of our own for LAK and HLE17, and makes some of its PAW files afresh."}, "structure": {"cell": {"a": 5.638}, "sites": [["Os", "4a", 0, 0, 0], ["S", "8c", 0.385, 0.385, 0.385]], "relaxed_in": "r²SCAN", "starting_structure": "a measured one from the Crystallography Open Database"}, "values": {"band_gap_in_TASK_in_eV": 0.23, "excess_of_the_least_direct_gap_over_the_band_gap_in_TASK_in_eV": 0.32}, "notes_on_the_results": {"notes": ["Band gap in TASK, by VASP, on the structure that r²SCAN gave: 0.23 eV, indirect, from a point near k = (0.45, 0, 0) to Γ. The least direct gap is 0.55 eV, at Γ. Here k is in the reciprocal axes of the conventional cell.", "Band gap in r²SCAN itself, by our DFT code in the ground state: 0.15 eV, indirect, from a point near k = (0.45, 0, 0) to Γ."]}, "run_times": {"this_calculation": ["VASP, TASK ground state and band-edge search (12 atoms, 5×5×5 k-mesh): 4.1 min on 16 vCPUs (Intel Xeon)."]}}